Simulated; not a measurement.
{"formula": "Zn3V2TeO10", "space_group": "P2_1/c", "property": "Bader charges", "method": {"name": "r²SCAN, with Bader's analysis of the density", "program": "our DFT code", "known_error": "In our tests on over 100 crystals, our DFT code's and VASP's mean charges of an element differed by 0.01 e in the median, and by about 0.3 e at most, in perchlorates, where our DFT code's match a calculation with all the electrons."}, "notes": ["Sites are numbered by element in the order of the structure's list, and are given only where an element's atoms differ by 0.05 e or more.", "A Bader charge is not an oxidation state: in a salt it's usually smaller, and in an alloy it also counts how the atoms share the space.", "Our own script averages the atoms' charges, and gives any maximum of the density on a bond between two like atoms of a non-metal or metalloid to those atoms.", "The values leave out spin–orbit coupling.", "The remaining notes are on the crystal's structure and ground state.", "In our tests on thirteen oxides of pentavalent V, the gap in r²SCAN was from 13% narrower than the measured one to 30% wider, and more often wider."], "structure": {"cell": {"a": 5.247, "b": 30.438, "c": 5.499, "beta": 98.67}, "sites": [["Zn", "4e", 0.0793, 0.2267, 0.2163], ["Zn", "4e", 0.1933, 0.0581, 0.3541], ["Zn", "4e", 0.2776, 0.6297, 0.2309], ["V", "4e", 0.2533, 0.5551, 0.7808], ["V", "4e", 0.4273, 0.7055, 0.7702], ["Te", "4e", 0.1724, 0.1311, 0.9272], ["O", "4e", 0.0146, 0.1641, 0.1588], ["O", "4e", 0.105, 0.5848, 0.5147], ["O", "4e", 0.1162, 0.5789, 0.0171], ["O", "4e", 0.1848, 0.5018, 0.7608], ["O", "4e", 0.1851, 0.7397, 0.6426], ["O", "4e", 0.3023, 0.2309, 0.5665], ["O", "4e", 0.3154, 0.6683, 0.9473], ["O", "4e", 0.3858, 0.0996, 0.1724], ["O", "4e", 0.4283, 0.0646, 0.6703], ["O", "4e", 0.4695, 0.1761, 0.9772]], "relaxed_in": "r²SCAN", "starting_structure": "a calculated one from the Materials Project"}, "values": {"mean_charges_e": {"Zn": 1.42, "V": 2.28, "Te": 2.43, "O": -1.13}, "charges_of_unlike_sites_e": {"O1": -1.23, "O2": -1.18, "O3": -1.13, "O4": -1.03, "O5": -1.1, "O6": -1.14, "O7": -1.02, "O8": -1.22, "O9": -1.05, "O10": -1.16}, "mean_basin_volumes_Å3": {"Zn": 9.9, "V": 7.5, "Te": 17.4, "O": 15.1}}, "ground_state": {"method": "r²SCAN", "program": "our DFT code", "energy_above_hull_meV_per_atom": 0, "magnetic_order": "none"}, "run_times": {"this_property": ["Our DFT code, r²SCAN single point with Bader charges (64 atoms, 48 k-points): 81 s on 16 vCPUs (AMD EPYC)."]}}